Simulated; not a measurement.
{"formula": "InV2O6", "space_group": "P-1", "property": "Bader charges", "method": {"name": "r²SCAN+U (U = 1 eV on V), with Bader's analysis of the density", "program": "our DFT code", "known_error": "In our tests on over 100 crystals, our DFT code's and VASP's mean charges of an element differed by 0.01 e in the median, and by about 0.3 e at most, in perchlorates, where our DFT code's match a calculation with all the electrons."}, "notes": ["Sites are numbered by element in the order of the structure's list, and are given only where an element's atoms differ by 0.05 e or more.", "A Bader charge is not an oxidation state: in a salt it's usually smaller, and in an alloy it also counts how the atoms share the space.", "Our own script averages the atoms' charges, and gives any maximum of the density on a bond between two like atoms of a non-metal or metalloid to those atoms.", "The remaining notes are on the crystal's structure and ground state.", "r²SCAN+U can choose the wrong magnetic order, or give one to a crystal that really has none.", "A U can give moments to a compound with one d electron that really has none, as it does the metal SrVO₃, and VO₂, whose ions really pair.", "With a U, an order of the d orbitals can distort a crystal far more than it really does."], "values": {"mean_charges_e": {"In": 2.05, "V": 2.3, "O": -1.11}, "charges_of_unlike_sites_e": {"V1": 2.37, "V2": 2.22, "O1": -1.14, "O2": -1.12, "O3": -1.15, "O4": -1.08, "O5": -1.09, "O6": -1.07}, "mean_basin_volumes_Å3": {"In": 11.9, "V": 6.7, "O": 13.0}}, "structure": {"cell": {"a": 5.045, "b": 6.643, "c": 7.137, "alpha": 105.61, "beta": 110.63, "gamma": 99.75}, "sites": [["In", "1a", 0, 0, 0], ["In", "1b", 0, 0, 0.5], ["V", "2i", 0.2652, 0.6351, 0.2247], ["V", "2i", 0.2727, 0.6261, 0.7238], ["O", "2i", 0.1616, 0.5759, 0.426], ["O", "2i", 0.1704, 0.5758, 0.9441], ["O", "2i", 0.1771, 0.8845, 0.7637], ["O", "2i", 0.2101, 0.89, 0.275], ["O", "2i", 0.3481, 0.2989, 0.1612], ["O", "2i", 0.3545, 0.3047, 0.6649]], "relaxed_in": "r²SCAN+U (U = 1 eV on V)", "starting_structure": "a calculated one from the Alexandria database"}, "ground_state": {"method": "r²SCAN+U", "program": "our DFT code", "energy_above_hull_meV_per_atom": 32, "magnetic_order": "antiferromagnetic", "kind_of_order_is_decided_in_this_method": false}, "notes_on_the_results": {"notes": ["The remaining notes are on the crystal's structure and ground state.", "The crystal's relaxation began in space group C2/m with 9 atoms in the primitive cell, and didn't keep that symmetry.", "Against the structure on which the magnetic orders were first compared, the lowest one's relaxation shifts atoms by up to 0.09 Å."]}, "run_times": {"this_property": ["Our DFT code, r²SCAN+U single point with Bader charges (36 atoms, 288 k-points, spin-polarised): 2.1 min on 32 vCPUs (AMD EPYC)."]}}